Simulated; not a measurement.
{"material": "amorphous SiO₂/largely crystalline HfO₂ with an oxide layer of 75% In and 25% Ti", "family": "dipole layers between amorphous silica and largely crystalline hafnia", "design": {"dopant": "In", "codopant": "Ti", "share": 25}, "added_cations_1e14_per_cm2": {"In": 5.44, "Ti": 1.81}, "method": "Learned potentials made this structure. NEP89 quenched the two films, and PET-MAD relaxed them, and then, with every mass set to 25 u, melted the middle of the stack at 5000 K, held it at 3200 K for 4.5 ps, cooled it to 1400 K in 9 ps and then to 100 K, and relaxed it. r²SCAN at 500 eV (PAW, Γ point, dipole correction) then relaxed it for up to 12 steps, towards 0.12 eV/Å. Atoms tagged 0 stayed where the potentials put them, and those tagged 2 moved as one body. The undoped stacks' and crystalline oxides' values were calculated beforehand in the DFT code, with the same PAW files. A threshold shift is the vacuum step of a blank, which is the same stack with a layer of HfO₂, less this stack's.", "check_against_measurements": "This method missed its check: for six elements, differences between mean shifts were 0.32 V off, where 0.25 was allowed and predicting no change gives 0.44. That supports a large change's direction, and not its size. The other quantities are unchecked. No measured shift was compared for In. Measured with Ti alone, in other stacks: about +0.25 V for 1 nm of its oxide (Maeng et al., Applied Physics Letters 96, 082905, 2010).", "limits": "There is no silicon channel, gate metal or fixed charge, and the layer was put at the interface by hand. The potentials have no explicit long-range electrostatics. PET-MAD's energies favour large dipoles more than r²SCAN's do, so it probably exaggerates differences between layers. The slab's free faces can set its gap. The melt's height is fixed by an assumed volume for each oxide, which the added thickness mostly repeats.", "note": "This is one small glass. Its step scatters from glass to glass by 0.6 to 1.2 V, depending on the layer, so only the mean of many is a prediction. A state's shares are as the DFT code divides it among the atoms, and another division would give other shares.", "zero_of_the_shifts": "The blank only adds HfO₂ to HfO₂, which should shift nothing, yet its vacuum step lies 0.26 ± 0.05 V from that of the stack with no layer, for an unknown cause. So the zero of these shifts is unsure by about that much, and those from the blank were mostly more negative than the measured ones. This layer's mean shift is negative from the blank and positive from the stack with no layer, so the calculation doesn't show which way it moves a threshold.", "threshold_shift_of_all_cells_V": {"mean": -0.043, "standard_error": 0.065, "cells": 127, "mean_from_the_stack_with_no_layer": 0.22}, "r2SCAN": {"vacuum_step_hafnia_less_silica_eV": -1.056, "slab_gap_eV": 3.108, "highest_filled_state_shares": {"O": 0.94, "Si": 0.0, "Hf": 0.05, "In": 0.0, "Ti": 0.01}, "lowest_empty_state_shares": {"O": 0.51, "Si": 0.01, "Hf": 0.08, "In": 0.32, "Ti": 0.07}, "threshold_shift_V": 0.106, "largest_force_left_eV_per_angstrom": 0.24, "dopants": {"In": {"effective_coordination_number": 4.83, "oxygen_bond_angstrom": 2.137, "share_of_its_oxygens_on_Si": 0.35, "share_of_its_oxygens_on_Hf": 0.65}, "Ti": {"effective_coordination_number": 4.68, "oxygen_bond_angstrom": 1.892, "share_of_its_oxygens_on_Si": 0.0, "share_of_its_oxygens_on_Hf": 0.91}}, "Si_O_Si_bridges": 42, "oxygens_on_one_Si": 11, "O_O_bonds": 0}, "structure_from_the_learned_potentials": {"cell_angstrom": [10.5, 10.5, 29.0], "elements": "O O O O Si O O Si O O O Si O O Si O O Si O O O O O O O O O O Si O Si O Si O O Si O Si O O O O Si O Si O O Si O O Si Si Si O O Si O O O O O Si Si O Si Si O Si Si Si O O O O O O O O O O Hf Hf Hf Hf Hf O Hf O O Hf Hf O O O O O O O O Hf O O O Hf Hf O Hf O O Hf Hf O Hf O O Hf O O O O O O Hf O O Hf Hf Hf O O Hf Hf Hf O Hf O O O O O O O O O O O O O O In O In Ti In O In O O In O O Ti In O O", "tags": "010000101011000010001100101101100111011101101010101010001111111000110110212121212221211122121222221122121221111222212111122112112111222211111221111111111111111111111", "positions_angstrom": [[1.927, 1.31, 7.866], [8.329, 7.178, 14.385], [3.949, 4.829, 6.095], [0.362, 1.265, 5.745], [1.901, 1.433, 6.233], [4.692, 8.739, 5.61], [7.094, 5.688, 12.764], [2.369, 4.428, 6.224], [9.369, 1.156, 11.453], [0.579, 6.617, 7.668], [3.198, 6.561, 13.99], [3.334, 5.639, 12.682], [9.398, 4.539, 7.446], [5.057, 4.369, 8.295], [8.849, 8.543, 6.29], [2.846, 0.21, 5.718], [0.793, 9.12, 12.247], [0.757, 1.27, 8.982], [10.086, 7.746, 5.569], [2.122, 8.178, 6.089], [8.069, 9.708, 12.667], [9.016, 4.652, 14.396], [7.41, 8.107, 5.657], [7.438, 3.297, 8.671], [5.11, 2.331, 9.668], [5.612, 6.641, 6.904], [4.834, 7.956, 9.763], [2.289, 8.158, 10.264], [5.364, 5.053, 6.864], [10.334, 3.52, 11.977], [6.123, 4.404, 12.463], [6.166, 9.104, 7.729], [8.04, 3.655, 7.194], [1.056, 1.358, 13.052], [0.227, 5.051, 9.834], [9.358, 8.927, 9.254], [9.86, 1.13, 8.178], [8.077, 0.174, 11.4], [4.09, 1.39, 11.87], [1.061, 1.952, 10.366], [2.357, 2.89, 5.671], [8.226, 9.791, 9.983], [8.577, 5.87, 13.397], [6.804, 4.389, 6.383], [0.204, 1.968, 11.818], [1.598, 4.3, 7.68], [3.879, 9.014, 12.206], [5.981, 8.136, 6.421], [6.752, 1.081, 11.326], [1.528, 5.65, 5.47], [5.211, 1.174, 10.784], [9.491, 1.085, 6.59], [5.993, 3.618, 9.403], [8.904, 10.156, 6.139], [3.611, 9.394, 7.916], [0.962, 7.053, 6.151], [6.795, 3.237, 13.366], [10.095, 7.843, 10.195], [9.739, 6.007, 12.233], [0.407, 9.954, 9.51], [6.259, 4.291, 10.838], [7.328, 7.34, 15.674], [3.769, 7.982, 11.003], [8.875, 8.168, 7.864], [4.966, 9.235, 8.807], [0.256, 5.11, 8.184], [3.912, 6.451, 11.432], [0.322, 4.994, 11.504], [3.306, 9.262, 6.317], [0.881, 8.728, 10.715], [5.062, 10.417, 9.817], [8.444, 2.309, 6.37], [2.523, 6.582, 23.468], [0.861, 8.167, 17.655], [2.519, 1.333, 23.471], [3.974, 2.935, 17.113], [6.021, 9.022, 23.527], [2.401, 5.17, 16.314], [4.268, 1.372, 21.517], [7.833, 10.233, 17.86], [9.522, 5.211, 21.997], [4.272, 2.626, 23.101], [0.772, 7.874, 23.098], [7.811, 3.043, 15.065], [7.77, 7.875, 23.098], [9.42, 7.893, 19.306], [0.768, 6.864, 19.306], [6.123, 6.306, 15.831], [7.77, 1.375, 21.516], [0.772, 2.624, 23.099], [0.603, 1.342, 19.308], [2.522, 9.023, 23.53], [2.573, 8.055, 19.554], [0.773, 4.096, 21.71], [0.767, 1.374, 21.515], [2.522, 3.774, 23.528], [9.52, 6.579, 23.469], [7.769, 6.625, 21.514], [5.968, 5.479, 19.902], [0.423, 4.851, 15.735], [6.02, 6.582, 23.469], [9.522, 3.77, 23.522], [2.54, 0.506, 19.594], [2.524, 10.461, 22.002], [9.56, 9.091, 17.549], [6.021, 1.333, 23.471], [6.021, 5.211, 21.998], [6.259, 3.528, 16.252], [1.136, 2.961, 15.434], [7.77, 6.651, 19.321], [4.444, 1.473, 19.343], [7.771, 9.348, 21.711], [6.021, 10.462, 22.001], [9.522, 9.019, 23.522], [6.022, 3.773, 23.525], [7.766, 1.025, 19.405], [4.269, 6.623, 21.512], [4.032, 8.154, 17.268], [6.1, 7.885, 19.059], [4.088, 3.392, 19.405], [9.592, 0.048, 19.852], [4.271, 4.096, 21.711], [4.271, 7.873, 23.099], [9.572, 5.422, 19.912], [4.358, 5.598, 17.875], [7.772, 2.626, 23.099], [0.586, 1.145, 15.171], [5.806, 4.144, 18.121], [4.271, 9.346, 21.712], [6.353, 2.33, 18.79], [2.654, 4.219, 18.078], [4.269, 6.939, 19.387], [9.523, 10.461, 21.999], [0.775, 9.347, 21.712], [2.522, 5.211, 21.998], [7.771, 4.098, 21.71], [3.948, 1.261, 14.777], [6.709, 1.214, 15.485], [5.953, 0.135, 19.932], [9.321, 3.634, 16.649], [2.44, 5.521, 19.736], [9.522, 1.329, 23.471], [0.77, 6.622, 21.514], [1.081, 3.112, 18.628], [7.748, 4.93, 18.229], [1.822, 5.17, 12.138], [0.35, 5.442, 17.774], [9.194, 1.535, 14.697], [9.705, 9.495, 15.52], [4.03, 6.475, 15.836], [1.845, 9.993, 14.8], [5.909, 9.296, 17.494], [4.964, 1.773, 16.035], [3.098, 0.179, 13.156], [9.218, 2.481, 19.222], [7.896, 10.27, 14.589], [4.513, 0.386, 17.508], [0.646, 0.377, 17.465], [2.501, 9.488, 17.869], [8.218, 7.483, 17.088], [4.539, 4.534, 12.903], [9.501, 4.124, 18.375], [0.621, 8.403, 14.205], [6.648, 8.845, 15.555], [0.456, 6.545, 14.816]]}, "structure_after_r2SCAN": {"cell_angstrom": [10.5, 10.5, 29.0], "elements": "O O O O Si O O Si O O O Si O O Si O O Si O O O O O O O O O O Si O Si O Si O O Si O Si O O O O Si O Si O O Si O O Si Si Si O O Si O O O O O Si Si O Si Si O Si Si Si O O O O O O O O O O Hf Hf Hf Hf Hf O Hf O O Hf Hf O O O O O O O O Hf O O O Hf Hf O Hf O O Hf Hf O Hf O O Hf O O O O O O Hf O O Hf Hf Hf O O Hf Hf Hf O Hf O O O O O O O O O O O O O O In O In Ti In O In O O In O O Ti In O O", "tags": "010000101011000010001100101101100111011101101010101010001111111000110110212121212221211122121222221122121221111222212111122112112111222211111221111111111111111111111", "positions_angstrom": [[1.927, 1.31, 7.866], [8.338, 7.163, 14.231], [3.949, 4.829, 6.095], [0.362, 1.265, 5.745], [1.901, 1.433, 6.233], [4.692, 8.739, 5.61], [6.924, 5.759, 12.714], [2.369, 4.428, 6.224], [9.284, 1.159, 11.311], [0.579, 6.617, 7.668], [3.113, 6.659, 13.751], [3.204, 5.626, 12.525], [9.398, 4.539, 7.446], [5.057, 4.369, 8.295], [8.849, 8.543, 6.29], [2.846, 0.21, 5.718], [0.956, 9.104, 12.226], [0.757, 1.27, 8.982], [10.086, 7.746, 5.569], [2.122, 8.178, 6.089], [8.103, 9.615, 12.511], [8.834, 4.59, 14.22], [7.41, 8.107, 5.657], [7.438, 3.297, 8.671], [5.124, 2.334, 9.696], [5.612, 6.641, 6.904], [4.864, 7.921, 9.711], [2.296, 8.199, 10.142], [5.364, 5.053, 6.864], [10.254, 3.469, 11.98], [5.998, 4.461, 12.362], [6.166, 9.104, 7.729], [8.04, 3.655, 7.194], [0.93, 1.208, 12.947], [0.177, 5.003, 9.803], [9.339, 8.939, 9.242], [9.86, 1.13, 8.178], [8.015, 0.147, 11.307], [3.924, 1.282, 11.751], [1.037, 1.978, 10.353], [2.357, 2.89, 5.671], [8.169, 9.814, 9.871], [8.455, 5.844, 13.251], [6.804, 4.389, 6.383], [0.116, 1.928, 11.75], [1.598, 4.3, 7.68], [3.934, 8.908, 12.118], [5.981, 8.136, 6.421], [6.672, 1.031, 11.385], [1.528, 5.65, 5.47], [5.152, 1.151, 10.782], [9.491, 1.085, 6.59], [5.987, 3.616, 9.378], [8.904, 10.156, 6.139], [3.611, 9.394, 7.916], [0.962, 7.053, 6.151], [6.657, 3.238, 13.177], [10.086, 7.896, 10.223], [9.559, 5.931, 12.047], [0.41, 9.982, 9.505], [6.198, 4.397, 10.756], [7.26, 7.298, 15.454], [3.751, 7.91, 10.894], [8.875, 8.168, 7.864], [4.966, 9.235, 8.807], [0.256, 5.11, 8.184], [3.755, 6.343, 11.207], [0.211, 4.932, 11.45], [3.306, 9.262, 6.317], [0.911, 8.757, 10.668], [5.093, 10.413, 9.792], [8.444, 2.309, 6.37], [2.375, 6.58, 23.048], [0.714, 8.156, 17.206], [2.371, 1.331, 23.051], [3.38, 2.345, 17.003], [5.873, 9.02, 23.106], [2.334, 4.955, 15.926], [4.12, 1.37, 21.096], [7.671, 10.236, 17.45], [9.374, 5.209, 21.576], [4.124, 2.623, 22.681], [0.624, 7.872, 22.678], [7.57, 2.99, 14.899], [7.622, 7.873, 22.678], [9.369, 7.878, 19.012], [0.692, 6.844, 18.882], [6.145, 6.166, 15.608], [7.622, 1.373, 21.096], [0.624, 2.622, 22.679], [0.487, 1.343, 18.952], [2.374, 9.021, 23.11], [2.441, 8.015, 19.063], [0.625, 4.094, 21.29], [0.619, 1.372, 21.094], [2.374, 3.772, 23.108], [9.372, 6.577, 23.048], [7.621, 6.622, 21.094], [5.864, 5.479, 19.507], [0.274, 4.735, 15.417], [5.872, 6.579, 23.048], [9.374, 3.768, 23.102], [2.371, 0.506, 19.261], [2.376, 10.459, 21.582], [9.459, 9.187, 17.408], [5.873, 1.33, 23.051], [5.873, 5.209, 21.577], [5.775, 3.465, 15.897], [0.924, 2.837, 15.23], [7.674, 6.658, 18.921], [4.226, 1.425, 18.88], [7.623, 9.346, 21.29], [5.873, 10.459, 21.581], [9.374, 9.017, 23.102], [5.874, 3.771, 23.105], [7.592, 1.033, 18.986], [4.121, 6.62, 21.091], [3.963, 7.963, 16.872], [5.96, 7.851, 18.75], [4.137, 3.403, 18.984], [9.455, -0.011, 19.367], [4.123, 4.093, 21.291], [4.123, 7.871, 22.678], [9.45, 5.41, 19.52], [4.242, 5.456, 17.484], [7.624, 2.623, 22.679], [0.35, 1.051, 14.99], [5.794, 4.161, 17.841], [4.123, 9.344, 21.292], [6.221, 2.226, 18.186], [2.566, 4.068, 17.704], [4.104, 6.89, 18.955], [9.375, 10.459, 21.579], [0.627, 9.345, 21.292], [2.374, 5.208, 21.578], [7.623, 4.095, 21.289], [3.753, 1.203, 14.461], [6.476, 1.155, 15.247], [5.791, 0.144, 19.506], [9.112, 3.508, 16.396], [2.331, 5.467, 19.333], [9.374, 1.327, 23.051], [0.622, 6.62, 21.094], [0.872, 3.169, 18.357], [7.673, 4.924, 17.869], [1.701, 5.114, 12.076], [0.216, 5.427, 17.364], [8.962, 1.52, 14.468], [9.572, 9.518, 15.292], [4.029, 6.277, 15.504], [1.788, 9.852, 14.879], [5.8, 9.204, 17.18], [4.712, 1.694, 15.756], [2.899, -0.009, 12.958], [9.072, 2.462, 18.965], [7.734, 10.224, 14.398], [4.33, 0.155, 17.122], [0.417, 0.41, 17.134], [2.428, 9.403, 17.076], [8.076, 7.521, 16.889], [4.42, 4.554, 12.829], [9.453, 4.065, 18.083], [0.479, 8.318, 14.192], [6.49, 8.738, 15.237], [0.404, 6.371, 14.415]]}, "run_times": ["melt and quench of 2 cells with the learned potential PET-MAD, 64 runs (165 atoms): 2,012 to 5,506 s each on 4 vCPUs (AMD EPYC, Intel Xeon).", "r²SCAN relaxation, 127 runs (165 atoms): 102 to 1,129 s each on 16 vCPUs (AMD EPYC, Intel Xeon).", "HSE06 single point, 4 runs (165 atoms): 474 to 1,427 s each on 16 vCPUs (AMD EPYC, Intel Xeon)."]}